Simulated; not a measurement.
{"material": "amorphous Hf₂La₂O₇ on InGaP₂", "family": "amorphous insulators on silicon, germanium and other cubic channels", "design": {"channel": "InGaP2", "host": "La", "guest": "Hf", "share": 0.5, "nitrogen": 0}, "what": "band alignment of amorphous Hf₂La₂O₇ and InGaP₂(001), as the mean of 10 stacks", "method": "A stack is periodic, with two abrupt interfaces on InGaP₂(001), and has no native oxide, interlayer, hydrogen or fixed charge. Both of the channel's faces end in Ga and In. The insulator has just enough extra anions to take the electrons of the faces' cut bonds. The channel is an unstrained, ordered cell of eight atoms, and not a random alloy. The insulator was melted and quenched between the faces by the learned potential PET-MAD, with every mass set to 25 u, under restraints that keep the channel whole, its back bonds free of anions, the anions apart and the film unpolarised. Then r²SCAN relaxed it for up to about eight steps at one k-point, with the channel's inner planes held, and lined up the two sides by the potentials at their atoms. The insulator's edges are medians over 6 cells of the glass alone, which PET-MAD quenched and r²SCAN relaxed. They are from PBE0 with 1/ε∞ of exact exchange, in one snapshot of PET-MAD's zero-point and 300 K vibrations. The channel's edges are HSE06's at r²SCAN's lattice, with the valence edge raised as spin–orbit coupling raises r²SCAN's. The code is our DFT code, but for the channel's lattice and spin–orbit shift and the glass's ε∞, which are VASP's. The optical permittivity is from r²SCAN in VASP.", "check_against_measurements": {"summary": "This method failed its check, against internal photoemission from one group on 12 channels and photoemission from seven groups on silicon. Between channels, a change in the insulator's conduction edge over the channel's valence edge was 0.68 eV off (root mean square), where 0.5 was allowed and predicting no change gives 0.70. A change of insulator was 0.69 eV off for electrons, against 0.64, and 0.87 for holes, against 0.92. Without silica, both were about twice as far off as predicting no change. Against internal photoemission, the conduction edges of insulators other than silica lay 0.5 eV too low on silicon, on average, and 0.5 eV too high on germanium. Barriers for holes were 0.7 eV too high on average, and Al₂O₃'s and HfO₂'s on silicon 0.9 to 2.3 eV too high. Nine of the alloy channels weren't compared, SiGe among them. The channel's gap, which the barrier for electrons subtracts, is unchecked, as are the density, the permittivity and the bonds.", "properties": {}}, "caveats": ["The potential feels no long-range field, and it sets where the ions near the interface end up, and so the interface's dipole. Melting eight pairs again in r²SCAN moved their mean barriers by up to 0.7 eV, and the standard errors leave that out.", "A stack has a gap if r²SCAN gives it over 0.3 eV at its one k-point. The others are averaged in, and the mean is unsound if they are the majority.", "By our own rule, a cell is partly crystallised if its cations' strongest Bragg peak is over half a perfect crystal's. Glassy ones have 0.15 to 0.4 of it, and some lie between.", "The hybrid's gaps of these glasses can miss those of real films by about 2 eV either way. Silica's is 9.9 eV against a measured 8.9 (Afanas'ev and Stesmans, 2000)."], "percent_of_stacks_with_a_gap": 100.0, "channel_gap_ev": 1.741, "values": {"electron_barrier_ev": 1.782, "hole_barrier_ev": 2.241, "insulator_gap_ev": 5.764, "density_g_cm3": 7.391, "optical_permittivity": 4.081}, "standard_errors_of_sampling": {"electron_barrier_ev": 0.099, "hole_barrier_ev": 0.087, "insulator_gap_ev": 0.07, "density_g_cm3": 0.074, "optical_permittivity": 0.04}, "standard_deviation_between_stacks_ev": 0.223, "with_the_glass_edges_from": {"r2scan": {"electron_barrier_ev": 1.171, "hole_barrier_ev": 1.316}, "hse06": {"electron_barrier_ev": 1.541, "hole_barrier_ev": 2.006}, "dielectric_dependent_pbe0_at_rest": {"electron_barrier_ev": 1.884, "hole_barrier_ev": 2.365}}, "partly_crystallised_but_counted_with_the_rest": {"stacks": "0 of 10", "cells_of_the_glass": "1 of 6"}, "definitions": "The barrier for holes is the channel's valence edge less the insulator's, and that for electrons is the insulator's conduction edge less the channel's. By our own rule, the glass's valence edge passes over one filled level for every 20 anions, which in oxides usually puts it 0.2 to 0.7 eV under the highest, and with nitrogen can put it further. Its conduction edge passes over up to as many empty levels that are spread over fewer than ten atoms.", "run_times": ["r²SCAN and HSE06 on the channel's crystal in our DFT code (8 atoms): 85 s on 16 vCPUs (Intel Xeon).", "melt, quench and vibrations of the glass with PET-MAD, 6 runs (99 atoms): 818 to 2,254 s each on 4 vCPUs (AMD EPYC, Intel Xeon).", "r²SCAN relaxation of the glass in our DFT code, 6 runs (99 atoms): 129 to 934 s each on 16 vCPUs (AMD EPYC, Intel Xeon).", "levels of the glass in our DFT code, once with HSE06 and twice with dielectric-dependent PBE0, 6 runs (99 atoms): 466 to 1,230 s each on 16 vCPUs (AMD EPYC, Intel Xeon).", "melt and quench of the insulator on the channel with PET-MAD, 10 runs (221 atoms): 504 to 1,746 s each on 16 vCPUs (AMD EPYC, Intel Xeon).", "r²SCAN relaxation of the stack in our DFT code, 10 runs (221 atoms): 222 to 866 s each on 16 vCPUs (AMD EPYC, Intel Xeon)."]}